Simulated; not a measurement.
{"material": "Ruddlesden–Popper Sr₃Zr₂O₇, as a (001) film at 0% biaxial strain", "wanted": "its permittivity, soft modes and gap, as a capacitor's dielectric", "series": ["Ruddlesden–Popper Sr₃M₂O₇, as a (001) film at 0% biaxial strain: M changes", "Ruddlesden–Popper Srₙ₊₁ZrₙO₃ₙ₊₁, as a (001) film at 0% biaxial strain: n changes", "Ruddlesden–Popper Sr₃Zr₂O₇, as a (001) film under biaxial strain: the strain changes", "Ruddlesden–Popper A₃Zr₂O₇, as a (001) film at 0% biaxial strain: A changes"], "method": "Plane-wave PAW DFT in VASP 6.6.1 (a patched build, r10), at 0 K and without spin, in a neutral periodic cell, Sr₆Zr₄O₁₄. It has a cutoff of 600 eV, mostly the GW potentials, a correction for Pulay stress, and 16 k-points, moved a quarter of a step off Γ. The learned potential PET-MAD searched for distortions from 33 shaken starts, and PBEsol relaxed its lowest minimum. Each functional relaxed the atoms and the lattice itself, and went on downhill wherever a vibration at Γ was unstable, alone or with a strain, whose stiffness was taken from the learned potential. So only distortions with this cell's period were tried. The film is a bulk cell with no surfaces, which can stretch and shear out of its plane. Its strain is counted from the stress-free cell's lattice in the same functional, made tetragonal at its own volume, and is positive in tension. Force constants are by central differences: along all 69 directions in PBEsol, and along the soft and polar ones (14 in r²SCAN+rVV10 and 14 in the LDA) in the others, with PBEsol's between the rest. Optical permittivities and Born charges are by perturbation theory, which VASP doesn't have for meta-GGAs. So each permittivity that is labelled r²SCAN+rVV10 has that functional's structure and forces, but PBEsol's optical part and Born charges on that structure. For fields of 1 MV/cm, the atoms are relaxed at fixed strain under the field's forces on their zero-field Born charges, with the symmetry that the field leaves. Gaps are on a finer mesh through Γ. A hybrid's is for the r²SCAN+rVV10 structure, as PBEsol's gap there plus the hybrid's change from it on a coarse mesh. The dielectric-dependent hybrid is PBE0 with its share of exact exchange set to 1 over PBEsol's mean optical permittivity there.", "definitions": "Permittivities are relative and at fixed strain, for one domain with classical ions at 0 K, and have no part from moving walls, hopping defects or carriers. a, b and c are the conventional axes of the ideal Ruddlesden–Popper structure, as this cell deforms them. Where it shears them, values along a, b and c are along the three perpendicular directions that lie nearest to them. A mean is a third of the trace. A numerical range is for every force constant being 0.1 eV/Å² stiffer or softer, and a permittivity is given as over a value where a direction that carries a dipole is too flat to resolve. The permittivity between two fields is the change in electric displacement over the change in field, each applied to the relaxed cell. An axis's soft mode is the lowest transverse vibration that gives at least a tenth of the ions' permittivity along it, or else the one that gives most. Where several give about a tenth, a slight change in the forces can change which that is. Even with no strain, a film's plane can split equal vibrations, and so their share. Vibrations within 5 per cm of each other count as one. A negative frequency is an imaginary one. A polar distortion is one that allows a polarisation which the ions on their ideal sites wouldn't, and may be only a dopant's off-centring. Shifts are from the nearest ideal sites, less the anions' mean shift. Their polarisation has no part from the electrons, and includes that of the atoms that move around a dopant or vacancy, which isn't ferroelectricity. Space groups hold within 0.012 Å, and coordinations are Hoppe's effective ones. A cell's framework is the bonds of the cations on Zr's sites, up to 1.3 times each one's mean length. The cell counts as its phase while it keeps most of the ideal framework's bonds, gains few others, and keeps roughly its shape, so it may be tilted, distorted, or rebuilt around a dopant.", "known_errors": ["Against measurements, where the first method is judged by marks that were set beforehand. In these checks alone, a cell with any polar distortion counts as having a 1/ε of 0, since none of the measured crystals is ferroelectric.", "1/ε of zirconates, hafnates, scandates and like perovskites at room temperature, in r²SCAN+rVV10, PBEsol and the LDA: 22 values are off by a mean 10%, 13% and 11%, or with signs −2.5%, −8% and −2.3% (mark 20%). That passes.", "1/ε between undoped oxides or their axes, in r²SCAN+rVV10, PBEsol and the LDA: 20 changes are off by 23%, 24% and 26% of their mean size (mark 50%); the sign is right in 20, 20 and 20 of 20 (mark 80%). That passes. Scored again afterwards, with each polar cell's own permittivity: 20 changes are off by 24%, 26% and 26% of their mean size; the sign is right in 20, 19 and 20 of 20.", "Anatase's soft mode under strain, with no measurement on strained rutile, in r²SCAN+rVV10, PBEsol and the LDA: 3 changes are off by 113%, 121% and 62% of their mean size (mark 50%); the sign is right in 3, 3 and 3 of 3 (mark 100%). That misses.", "The permittivity in a field has no check against measurements for such oxides.", "Undoped oxides' soft modes at room temperature, in r²SCAN+rVV10, PBEsol and the LDA: 11 values are off by a mean 17%, 27% and 15%, or with signs −14%, −27% and −9% (mark 15%). That misses.", "Lattice constants from rutile to RuO₂, IrO₂ and SnO₂, in r²SCAN+rVV10, PBEsol and the LDA: 6 changes are off by 10%, 17% and 16% of their mean size (mark 20%); the sign is right in 6, 6 and 6 of 6 (mark 100%). That passes.", "Undoped oxides' lattice constants at room temperature, in r²SCAN+rVV10, PBEsol and the LDA: 12 values are off by a mean 0.2%, 0.3% and 1.2%, or with signs −0.2%, −0.3% and −1.2% (mark 0.5%). That passes.", "Undoped oxides' optical permittivity, which for the first method is PBEsol's on its structure, in r²SCAN+rVV10, PBEsol and the LDA: 7 values are off by a mean 15%, 16% and 15%, or with signs 15%, 16% and 15% (mark 10%). That misses.", "Undoped oxides' gaps, mostly optical ones, in HSE06, the dielectric-dependent hybrid, r²SCAN+rVV10, PBEsol and the LDA: 18 values are off by a mean 8%, 6%, 29%, 42% and 40%, or with signs −2.6%, 3.0%, −29%, −42% and −40% (mark 10%); 11 changes are off by 38%, 20%, 38%, 48% and 43% of their mean size (mark 50%); the sign is right in 10, 11, 10, 9 and 10 of 11 (mark 80%). That passes.", "A ferroelectric cell's permittivity is that of one frozen domain. So a dopant or strain that makes it more polar can lower it here, and yet raise it at room temperature, by bringing the Curie point nearer. No such permittivity has a check against measurements.", "A finer k-mesh moved a soft mode's force constant by up to 0.1 eV/Å² in rutile, anatase and SrTiO₃, which is about 3% of a permittivity of 100, and 30% of one of 1,000. Equivalent axes can differ by as much. Four cases were repeated whole on finer meshes, which moved their gaps by under 1%.", "In the first 63 repeats in Quantum ESPRESSO, with other potentials, PBEsol's 1/ε differed by a median 3%. Soft crystals differed more: KTaO₃'s permittivity was about 330 here and 2,500 there, and BaO's 109 and 75.", "The learned potential slightly favours polar forms. Of the first 135 cells that were searched again from another seed, two ended lower, by 1 and 4 meV per formula unit. "], "static_permittivity_normal_to_the_film": {"r²SCAN+rVV10": 18.2, "PBEsol": 19.2, "LDA": 18.2}, "static_permittivity_along_a_b_c": {"r²SCAN+rVV10": [30.9, 30.9, 18.2], "PBEsol": [32.6, 32.6, 19.2], "LDA": [29.1, 29.1, 18.2]}, "mean_static_permittivity": {"r²SCAN+rVV10": 26.7, "PBEsol": 28.1, "LDA": 25.5}, "principal_static_permittivities": {"r²SCAN+rVV10": [18.2, 26.9, 34.9], "PBEsol": [19.2, 29.1, 36.0], "LDA": [18.2, 26.5, 31.8]}, "optical_permittivity_along_a_b_c": {"PBEsol on the r²SCAN+rVV10 structure": [4.38, 4.38, 4.34], "PBEsol": [4.38, 4.38, 4.32], "LDA": [4.39, 4.39, 4.33]}, "normal to the film": {"static_permittivity's_numerical_range": {"r²SCAN+rVV10": [17.9, 18.4], "PBEsol": [18.9, 19.5], "LDA": [17.9, 18.5]}, "permittivity_between_fields_of_±1_MV_per_cm": {"r²SCAN+rVV10": 18.2, "PBEsol": 19.1, "LDA": 18.2}, "polarisation_gained_in_each_field_uC_per_cm2": {"r²SCAN+rVV10": [1.52, 1.52], "PBEsol": [1.6, 1.6], "LDA": [1.53, 1.53]}, "energy_stored_in_each_field_J_per_cm3": {"r²SCAN+rVV10": [0.76, 0.76], "PBEsol": [0.8, 0.8], "LDA": [0.76, 0.76]}}, "soft_mode_along_a_b_c_per_cm": {"r²SCAN+rVV10": [95, 95, 158], "PBEsol": [94, 94, 152], "LDA": [95, 95, 159]}, "the_cell's_lowest_and_highest_optical_vibration_per_cm": {"PBEsol": [83, 766]}, "gap_eV": {"r²SCAN+rVV10": 4.34, "PBEsol": 3.78, "LDA": 3.8, "HSE06": 5.4, "dielectric-dependent hybrid": 5.96}, "dielectric-dependent_hybrid's_share_of_exact_exchange": 0.229, "space_group": {"r²SCAN+rVV10": "Cmc2_1, with a polar distortion", "PBEsol": "Cmc2_1, with a polar distortion", "LDA": "Cmc2_1, with a polar distortion"}, "a_b_c_A": {"r²SCAN+rVV10": [4.108, 4.108, 20.886], "PBEsol": [4.103, 4.103, 20.771], "LDA": [4.068, 4.068, 20.582]}, "angles_deg": {"r²SCAN+rVV10": [90.0, 90.0, 90.0], "PBEsol": [90.0, 90.0, 90.0], "LDA": [90.0, 90.0, 90.0]}, "volume_per_formula_unit_A3": {"r²SCAN+rVV10": 176.21, "PBEsol": 174.83, "LDA": 170.28}, "mean_polar_shift_of_Zr_along_a_b_c_A": {"r²SCAN+rVV10": [-0.016, 0.016, 0.0], "PBEsol": [-0.02, 0.02, 0.0], "LDA": [-0.02, 0.02, 0.0]}, "polarisation_of_the_ions'_shifts_by_formal_charges_uC_per_cm2": {"r²SCAN+rVV10": 5.5, "PBEsol": 6.6, "LDA": 6.9}, "mean_angle_at_the_anions_that_join_octahedra_deg": {"r²SCAN+rVV10": 157.4, "PBEsol": 156.6, "LDA": 155.8}, "as_a_film": {"normal_along_a_b_c": [0.0, 0.0, 1.0], "mean_stress_in_the_plane_GPa": {"r²SCAN+rVV10": 0.0, "PBEsol": 0.0, "LDA": 0.0}, "energy_over_the_stress-free_cell_meV_per_formula_unit": {"r²SCAN+rVV10": -0.1, "PBEsol": 0.1, "LDA": 0.2}}, "what_explains_them_in_r²SCAN+rVV10": {"by_element": {"Sr": {"mean_bond_A": 2.618, "shortest_bond_A": 2.432, "coordination": 6.6, "largest_shift_A": 0.22, "mean_PBEsol_born_charge_along_a_b_c_e": [2.41, 2.41, 2.61]}, "Zr": {"mean_bond_A": 2.096, "shortest_bond_A": 2.084, "coordination": 6.0, "largest_shift_A": 0.07, "mean_PBEsol_born_charge_along_a_b_c_e": [5.85, 5.85, 5.34]}, "O": {"largest_shift_A": 0.46, "mean_PBEsol_born_charge_along_a_b_c_e": [-2.71, -2.71, -2.64]}}, "framework's_bonds": {"ideal": 24, "lost": 0, "new": 0}, "valence_edge": {"over_the_mean_potential_at_the_oxygen_cores_eV": 121.41, "elements'_shares": {"O": 0.95}}, "conduction_edge": {"over_the_mean_potential_at_the_oxygen_cores_eV": 125.74, "elements'_shares": {"Zr": 0.86, "Sr": 0.09, "O": 0.05}}}, "changes": {"from": "Ruddlesden–Popper Sr₃Zr₂O₇, stress-free", "1000 over the mean static permittivity": {"r²SCAN+rVV10": 0.1, "PBEsol": 0.0, "LDA": 0.2, "methods_agree_on_the_sign": "too close to tell"}, "the gap, in eV": {"r²SCAN+rVV10": 0.0, "PBEsol": 0.0, "LDA": 0.0, "HSE06": 0.0, "dielectric-dependent hybrid": 0.0, "methods_agree_on_the_sign": "too close to tell"}}, "r²SCAN+rVV10_structure": {"cell_A": [[4.108, 4.108, 0.0], [4.108, -4.108, 0.0], [-2.054, -2.054, -10.443]], "fractional_positions": {"Sr": "0.1786 0.4729 0.3777; 0.9966 0.5289 0.0000; 0.6991 0.9729 0.3777; 0.3214 0.9729 0.6223; 0.5034 0.0289 0.0000; 0.8009 0.4729 0.6223", "Zr": "0.3997 0.4998 0.8020; 0.1003 0.9998 0.1980; 0.9023 0.9998 0.8020; 0.5977 0.4998 0.1980", "O": "0.1769 0.2128 0.7779; 0.1010 0.7128 0.7779; 0.3648 0.5204 0.6055; 0.3990 0.2128 0.2221; 0.7017 0.2874 0.8308; 0.1352 0.0204 0.3945; 0.7408 0.0204 0.6055; 0.0697 0.9845 0.0000; 0.3231 0.7128 0.2221; 0.6292 0.7874 0.8308; 0.7983 0.7874 0.1692; 0.8708 0.2874 0.1692; 0.7592 0.5204 0.3945; 0.4303 0.4845 0.0000"}}, "run_times": ["a search with the learned potential PET-MAD, 2 runs (24 atoms): 92 to 99 s each on 16 vCPUs (AMD EPYC, Intel Xeon).", "PBEsol relaxation in VASP, 5 runs (24 atoms): 181 to 390 s each on 16 vCPUs (AMD EPYC, Intel Xeon).", "PBEsol forces on displaced atoms in VASP, 8 runs (24 atoms): 808 to 1,195 s each on 16 vCPUs (AMD EPYC, Intel Xeon).", "r²SCAN+rVV10 relaxation in VASP, 2 runs (24 atoms): 820 to 1,467 s each on 16 vCPUs (AMD EPYC).", "PBEsol permittivity and Born charges by perturbation theory in VASP, 3 runs (24 atoms): 909 to 1,145 s each on 16 vCPUs (AMD EPYC).", "r²SCAN+rVV10 forces on displaced atoms in VASP, 10 runs (24 atoms): 711 to 1,672 s each on 16 vCPUs (AMD EPYC, Intel Xeon).", "r²SCAN+rVV10 relaxation under constant forces in VASP, 2 runs (24 atoms): 898 to 1,330 s each on 16 vCPUs (AMD EPYC).", "r²SCAN+rVV10 levels on a fine mesh in VASP (24 atoms): 307 s on 16 vCPUs (AMD EPYC).", "PBEsol relaxation under constant forces in VASP (24 atoms): 310 s on 16 vCPUs (AMD EPYC).", "PBEsol levels on a fine mesh in VASP, 3 runs (24 atoms): 122 to 189 s each on 16 vCPUs (AMD EPYC).", "LDA relaxation in VASP, 2 runs (24 atoms): 316 to 420 s each on 16 vCPUs (AMD EPYC).", "LDA forces on displaced atoms in VASP, 5 runs (24 atoms): 196 to 694 s each on 16 vCPUs (AMD EPYC).", "LDA permittivity and Born charges by perturbation theory in VASP (24 atoms): 1,185 s on 16 vCPUs (AMD EPYC).", "LDA relaxation under constant forces in VASP (24 atoms): 269 s on 16 vCPUs (AMD EPYC).", "LDA levels on a fine mesh in VASP (24 atoms): 141 s on 16 vCPUs (AMD EPYC).", "HSE06 single point in VASP, 2 runs (24 atoms): 708 to 872 s each on 32 vCPUs (AMD EPYC, Intel Xeon).", "dielectric-dependent hybrid single point in VASP (24 atoms): 1,520 s on 32 vCPUs (AMD EPYC)."]}